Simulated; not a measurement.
{"film": "Ru", "face": "Ru(0001)", "precursor": "Ru(acac)2(CO)2", "co_reactants": ["O2", "CH3OH"], "abbreviations": {"Hacac": "acetylacetone (enol), C5H8O2", "acac": "acetylacetonate, C5H7O2"}, "about": "A calculated cycle of thermal atomic layer deposition (ALD), in growth on one face of the film itself, so it says nothing of nucleation on another material. Its values are calculated, and use a measurement only where they say so. The precursor and the process may never have been tried, and volatility wasn't calculated. * marks an adsorbed species, (g) a gas and (s) a solid. Formulas show which atoms are joined, and no multiple bonds.", "caveat": "In rev-vdW-DF2's tests of this slab with Cl, CO and an adatom, a finer k-mesh than the energies' moved an energy of adsorption by up to 0.01 eV (0.5%), a wider cell (where the site was the same) by 0.01 eV (0.6%), and more held layers by 0.07 eV (3.3%), where the percentages are of those energies' mean size.", "series": ["Thermal ALD on Ru(0001) with O2 and then CH3OH, in which the metal's precursor changes", "Thermal ALD on Ru(0001) from Ru(acac)2(CO)2, in which the co-reactant changes", "Thermal ALD from Ru(acac)2(CO)2 and O2 and then CH3OH, in which the film or its face changes"], "conditions": "Ru(acac)2(CO)2 at 10 Pa for 2 s, then O2 at 100 Pa for 10 s, then CH3OH at 100 Pa for 10 s, each followed by 5 s in vacuum.", "method": {"slab": "The slab was cut from the crystal at rev-vdW-DF2's lattice (a = 2.711, c = 4.276 Å), and is 6.4 Å thick, with its lowest 50% of atoms held.", "dft": "Plane-wave PAW DFT in our DFT code. Each adsorbed fragment and each step was calculated alone on a slab about 11 to 14 Å wide. Learned potentials proposed poses and paths, and rev-vdW-DF2 gave the structures and the adsorbates' harmonic vibrations. r²SCAN+rVV10, optB88-vdW and RPBE are single points on those. optB88-vdW is close kin to rev-vdW-DF2, so their agreement shows little. RPBE has no dispersion, and can leave a molecule unbound on those structures, which acts as a false barrier to its landing, so its kinetics means little for bulky precursors.", "network": "The steps were listed by rule: the loss of each ligand, the scissions of small fragments, chosen transfers of H and of ligands, and the ways to volatile products. A step outside that list may be faster. A metal complex or silane that any of our cycles doses is taken only in the pose in which it lands, even where a step makes it on the face. Some have a form that is lower by 0.2 to about 2 eV, so such a step can be far too slow. A larger ligand breaks down only by the one or two routes that a rough search with the learned potential PET-MAD found easiest, and takes H in one order. That choice matters: for one Ru precursor, adding other cycles' carbon fragments cut the growth 7 to 600 times, and the precursor's own deposition thousands of times.", "rates": "Harmonic transition-state theory, on the adsorbates' own modes less a saddle's lowest, with those under 50 cm⁻¹ raised to that, and ideal gases with their full entropy. There's no tunnelling, and equivalent paths count once. Diffusion and a molecule's landing in its adsorbed state are assumed to have no barrier. An atom joins or leaves a solid, with no barrier, as a bare adatom. On a flat face a lone one usually lies well above the solid, so the last ligand may leave more easily at a real step or island. A metal atom can also do so with one of the face's O, as at a kink, and in a further run with one halogen. Either can give etching, which may or may not be real. Where DFT's layers of a compound film's own elements, or of Al or Zn, gather into islands, atoms also pass straight between those and the solids, which can speed etching as well as growth, though a step's values are a lone adatom's. Other atoms first have to leave theirs.", "simulation": "Our own mean-field rate equations, with 15 sites a nm² and nothing fitted to measurements, ran from the clean face for up to 100 cycles. Residues can go on building up for thousands, so even a growth that isn't marked as still changing may later fall, or stop. By-products never return, one with a metal, Si or B but no C or H leaves no faster than its vapour pressure in that functional allows (where it isn't also a reactant, and the calculated solids and 100 Pa of O2 can make it up; RPBE's is often many powers of ten above the others', and can give false etching), and the face keeps its structure. In a cycle, residues stay on top and block the face, and a solid that their chemical potentials favour is only noted. The precursor was also run by itself, on the steps that all its cycles on this face share, and once more with its metal's carbides, nitrides, oxides and phosphides free to grow and one atomic layer of the film within reach. Any carbon of its own can also become graphite, with no barrier, in a third such run, and in no other. In those three its own O, and its N except on a nitride, are crowded as its other fragments are. No other solid has a surface of its own, so the model can miss the growth of an oxide that ends a real window. The cycles ended sooner only where they repeated exactly, or were very slow to integrate. Any others are marked as still changing if their deposit varied by over 5% plus 0.005 atoms a nm² in the last 30, unless they swing. A swing's mean can depend on the time steps. Bare foreign adatoms that are under 1e-20 a site name no solid, unless the face also holds islands of them, or bare carbon chains.", "crowding": "A fragment's binding weakens as in DFT's layers of it, or of one with the same two or more atoms other than H, and steeply beyond the densest, which a small cell can make too sharp for a large ligand. Any other, and NH3, is raised by the layer's spreading pressure times its van der Waals footprint, and if it's volatile by at most its binding. Any attraction in DFT's layers is left out, unless single atoms gather into islands. A gas with a calculated vapour pressure counts as volatile above 1e-4 Pa, a sharp switch that can itself start or stop the growth. Only this cycle's own layers lend their curves, so another cycle on this face may crowd the same fragment differently. A molecule that may lie on top of the layer takes almost no room, so one that evaporates slowly can pile up past a layer. A metal complex's saddle is raised as its reactants are, and any other by the mean of its two sides. There are no hydrogen bonds between unlike species, so NH3 and H2O are hindered too much. In 5678 of our rev-vdW-DF2 calculations of a fragment or a saddle in a layer of another, made after this rule was chosen, the mean rise was 0.52 eV, and 0.80 eV by this rule, whose mean error was 0.50 eV (77% of the rises' mean size). 40% of those layers were of O, CO, Cl or F, and 75% on pure metals. A full layer can jam, since a step's products need their whole size in it, which can give a false lack of growth. Growth can be very sensitive to those sizes: making one residue 7% smaller cut one cycle's a hundredfold, and giving fragments that differ only in H their own sizes, in place of one, moved some onsets by over 200 K, in several functionals alike. The model also assumes that H crowds only H, that bare metal atoms crowd only each other, that a co-reactant's own O, N, halogen, Si, B, Al or Zn species crowd only each other (but for O beside a halide or oxide precursor), and that all the rest crowd each other. In DFT's layers those groups do crowd each other. The assumption stands in for a real layer's defects and for reactions on top of it, so the groups' amounts can add up to more than a real face holds. One further run has a single group. Where a layer was calculated in two cells, and its lone fragment binds more strongly in the wider one than in the narrower, that gain is left out, as is any smaller repulsion."}, "checks_against_measurements": ["This model missed our pass mark against published processes (70% of each outcome right, and temperatures within 50 K, better than guessing their median and 75% in order). So did an earlier version, whose cases guided its changes. It ran at its own doses, on flat faces, and is fitted to no case, but wasn't built blind to any. Growth counted, self-limited or not, at any temperature that the paper tried, unless one foreign solid stayed favoured. The figures are rev-vdW-DF2's. Its new cases are too few for a pass. Of 6 processes that grew the metal, it grew it in 3, but all of those are just old cases with one more dose. In 6 that grew an oxide or a nitride, it grew no metal, but nothing else either. For 7 precursors, its temperatures of decomposition were a mean 219 K from the published ones (42% of the absolute temperature; +162 K with its sign), or 120 K (23%; +40 K) if their carbon can become graphite, against 85 K for guessing their median. Many of the published ones are only upper bounds, and one is disputed. On the old cases, which are no test of the changes, it grew the metal in 19 of the 24 that did (RPBE in 4, and rev-vdW-DF2 in 2 if every adsorbate crowds every other), and wrongly in 3 of the 11 that didn't. It was off by 78 K (16%; +58 K) in 18 lowest reported temperatures of growth, against 47 K for guessing, and by 267 K (50%; +255 K) in 8 of decomposition, or 126 K (24%; +37 K) with graphite, against 86 K. Temperatures outside 50 to 650 °C count as those ends, and without graphite 9 of the 15 precursors didn't decompose below 650 °C. Most of the processes that grew the metal burn the ligands of Ru, Rh or Ir, and none confirms the model's growth from a chloride, or of a silicide or an aluminide.", "Against the tabulated enthalpies of 26 whole reactions of 12 precursors (halides, carbonyls and RuO₄), for each molecule of precursor, the mean absolute error was 1.57 eV (47% of the mean size) in rev-vdW-DF2, 1.59 (47%) in r²SCAN+rVV10, 1.94 (57%) in optB88-vdW and 1.76 (52%) in RPBE. Every one was too far uphill in every method, so the methods' spread doesn't show this error. VASP repeated three of them in all but RPBE, and was a further 0.05 to 0.36 eV uphill (2% to 13% of the error). In rev-vdW-DF2, 93 differences between them of over 0.3 eV (5.1 on average) were 15% off, and 95% had the right sign. So rev-vdW-DF2 missed our pass mark (0.5 eV and 15%). For 3 that burn two precursors' ligands, the mean absolute error was 5.53 eV (8.9% of the mean size) in rev-vdW-DF2, 4.46 (7.1%) in r²SCAN+rVV10, 5.67 (9.1%) in optB88-vdW and 4.88 (7.8%) in RPBE. So rev-vdW-DF2 missed our pass mark (the same).", "Against 15 barriers of small molecules on Ru, Rh, Ir and NiAl, derived from measurements (three are those of functionals that match molecular beams, one of them RPBE), the mean absolute error was 0.41 eV (46% of the mean size) in rev-vdW-DF2, 0.50 (55%) in r²SCAN+rVV10, 0.35 (39%) in optB88-vdW and 0.16 (18%) in RPBE. On average rev-vdW-DF2 put the 7 from the gas 0.56 eV (77%) too low, the 5 splittings on the surface 0.29 eV (31%) too low and the 3 recombinations 0.28 eV (22%) too high. In rev-vdW-DF2, 29 differences between them of over 0.2 eV (0.87 on average) were 58% off, and 86% had the right sign. So rev-vdW-DF2 missed our pass mark (0.2 eV and 25%, with differences under 50% off and 85% right in sign). RPBE met it. Trends between faces are barely tested. No measured case had a halogen, a precursor or a large ligand, or was on Mo or a silicide.", "Against 9 binding energies of H, O and small molecules on Ru, Rh and Ir, derived from measurements, the mean absolute error was 0.33 eV (29% of the mean size) in rev-vdW-DF2, 0.49 (43%) in r²SCAN+rVV10, 0.33 (29%) in optB88-vdW and 0.29 (25%) in RPBE. In rev-vdW-DF2, all of them were too strong. RPBE's error is mostly that of NH₃ and two alkanes, which it binds too weakly or not at all. In rev-vdW-DF2, 7 differences between them of over 0.2 eV (0.61 on average) were 25% off, and 100% had the right sign. So rev-vdW-DF2 missed our pass mark (0.2 eV and 25%, with differences under 50% off and 85% right in sign). Trends between faces are barely tested. No measured case had a halogen, a precursor or a large ligand, or was on Mo or a compound."], "this_network": {"fragments": 72, "steps": {"with a saddle": 132, "with no saddle on their lowest proposed path": 4, "with an estimated top": 4}, "layers": 11}, "how_steps_are_given": "Each functional's list is the reaction energy and the barrier (electronic, in eV), and log10 of the rate constant per second at 200, 300 and 400 °C. All are for the bare face, and count from reactants that lie apart, so crowding changes them. A rate is the constant times each reactant's coverage, and a landing's is for one site at its dose's pressure. The bonds and the prefactor are rev-vdW-DF2's, and the prefactor goes with the electronic barrier at 300 °C. The lists of fastest steps rank only scissions, chosen transfers and desorption, and not additions or most other reverse steps, which may be faster.", "cycle": {"simulation": "rev-vdW-DF2's at 250 °C", "outcome": "self-limited growth", "its last cycle's balance for each Ru atom, to two figures, without traces but with side reactions, which an endless supply of gas can make huge": "Ru(acac)2(CO)2(g) + 25 CH3OH(g) + 9.9 O2(g) → Ru(s) + 14 CO2(g) + 23 CO(g) + 56 H2(g)", "route": "One closed route along that cycle's net flows, for one unit of Ru. Others run beside it, so its net reaction needn't be the balance. On balance this route takes up no CH3OH.", "net": {"reaction": "Ru(acac)2(CO)2(g) + 8 O2(g) → Ru(s) + 10 CO2(g) + 2 CO(g) + 7 H2(g)", "electronic energy, and free energy at 200, 300 and 400 °C with each gas at 1 bar, in eV": {"rev-vdW-DF2": [-27.88, -35.12, -36.36, -37.61], "r²SCAN+rVV10": [-26.56, -33.8, -35.04, -36.29], "optB88-vdW": [-27.96, -35.2, -36.44, -37.69], "RPBE": [-28.61, -35.85, -37.09, -38.34]}, "agreement": "The functionals agree on the sign at 300 °C, where they differ by up to 2.05 eV, or 6% of its mean size.", "by_other_methods": {"about": "Enthalpy at 298 K, partly from measurement. The gases and the solid's free atoms are in each method, in Gaussians, with rev-vdW-DF2's vibrations. The atoms condense by their elements' measured enthalpies of sublimation (CRC Handbook, 2000), and a compound forms from its elements in rev-vdW-DF2. It has no spin–orbit coupling, whose lowering of a heavy atom would put deposition further downhill. No rate or simulation uses it. Against the tabulated enthalpies of 12 reductions of gaseous halides and oxides by H₂, the mean absolute error was 0.46 eV (20% of the mean size) in ωB97M-V, 0.55 (23%) in ωB97M(2) and 0.35 (15%) in CCSD(T). So ωB97M-V missed our pass mark (0.5 eV and 15%). On the 26 reactions by which the slabs' methods were checked, the mean absolute error was 0.72 eV (21% of the mean size) in ωB97M-V, 0.85 (25%) in ωB97M(2) and 0.32 (9.4%) in CCSD(T). On the 3 that burn ligands, the mean absolute error was 1.68 eV (2.7% of the mean size) in ωB97M-V, 1.68 (2.7%) in ωB97M(2) and 0.32 (2.1%) in CCSD(T) (on the 1 that gave a value). No scored case had Rh or Ir.", "enthalpy_at_25_°C_eV": {"CCSD(T)": -31.47, "ωB97M-V": -30.92, "ωB97M(2)": -30.74}}}, "doses": [{"dose": "Ru(acac)2(CO)2", "sum": "Ru(acac)2(CO)2(g) → Ru(s) + 4 CCO* + 2 CO(g) + 6 H2(g) + 2 CH*", "steps": [{"step": "Ru(acac)2(CO)2(g) → Ru(acac)2(CO)2*", "rev-vdW-DF2": [-2.88, 0.0, 3.6, 3.6, 3.6], "r²SCAN+rVV10": [-3.7, 0.0, 3.6, 3.6, 3.6], "optB88-vdW": [-2.76, 0.0, 3.6, 3.6, 3.6], "RPBE": [0.52, 0.52, -9.6, -8.7, -8.1]}, {"step": "Ru(acac)2(CO)2* → Ru(CH3C(O)CHC(CH2)O)(acac)(CO)2* + H*", "rev-vdW-DF2": [-1.63, 0.04, 13.0, 13.1, 13.1], "r²SCAN+rVV10": [-1.8, 0.05, 13.0, 13.1, 13.1], "optB88-vdW": [-1.52, 0.07, 13.0, 13.0, 13.0], "RPBE": [-0.78, 0.06, 13.0, 13.0, 13.1], "bonds_at_the_saddle": "C–H 1.41 Å", "log10_prefactor": 13.4}, {"step": "Ru(CH3C(O)CHC(CH2)O)(acac)(CO)2* → Ru(acac)(CO)2* + CH3C(O)CHC(CH2)O*", "note": "Its lowest proposed path had no saddle. Any further barrier is the height of a pose on that path over the lowest one.", "rev-vdW-DF2": [-0.63, 0.51, 7.4, 8.4, 9.0], "r²SCAN+rVV10": [-0.58, 0.58, 6.7, 7.7, 8.5], "optB88-vdW": [-0.45, 0.52, 7.3, 8.3, 8.9], "RPBE": [-0.52, 0.57, 6.7, 7.8, 8.5], "log10_prefactor": 12.8}, {"step": "Ru(acac)(CO)2* → Ru(acac)(CO)* + CO*", "rev-vdW-DF2": [0.14, 0.37, 10.6, 11.3, 11.9], "r²SCAN+rVV10": [0.18, 0.37, 10.5, 11.3, 11.8], "optB88-vdW": [-0.04, 0.27, 11.5, 12.1, 12.5], "RPBE": [-0.89, 0.07, 13.0, 13.1, 13.1], "bonds_at_the_saddle": "Ru–C 2.89 Å", "log10_prefactor": 14.5}, {"step": "Ru(acac)(CO)* → Ru(acac)* + CO*", "rev-vdW-DF2": [0.16, 0.18, 10.5, 10.7, 10.9], "r²SCAN+rVV10": [0.18, 0.18, 11.6, 11.6, 11.6], "optB88-vdW": [0.14, 0.27, 9.5, 9.9, 10.2], "RPBE": [0.0, 0.83, 3.6, 5.0, 6.0], "bonds_at_the_saddle": "Ru–C 2.34 Å", "log10_prefactor": 12.3}, {"step": "Ru(acac)* → Ru(CH3C(O)CHC(CH2)O)* + H*", "rev-vdW-DF2": [-0.72, 0.23, 10.7, 10.9, 11.0], "r²SCAN+rVV10": [-0.91, 0.08, 12.4, 12.2, 12.1], "optB88-vdW": [-0.56, 0.43, 8.6, 9.2, 9.5], "RPBE": [0.11, 1.06, 1.9, 3.6, 4.8], "bonds_at_the_saddle": "C–H 1.39 Å", "log10_prefactor": 12.9}, {"step": "Ru(CH3C(O)CHC(CH2)O)* → Ru* + CH3C(O)CHC(CH2)O*", "rev-vdW-DF2": [-0.05, 0.51, 7.1, 8.0, 8.7], "r²SCAN+rVV10": [-0.1, 0.51, 7.1, 8.0, 8.7], "optB88-vdW": [0.04, 0.51, 7.1, 8.0, 8.7], "RPBE": [0.18, 0.55, 6.7, 7.7, 8.4], "bonds_at_the_saddle": "Ru–O 2.33 Å", "log10_prefactor": 12.5}, {"step": "CH3C(O)CHC(CH2)O* → CH2C(O)CHC(CH2)O* + H*", "times": "2", "rev-vdW-DF2": [-0.6, 0.17, 11.9, 12.1, 12.2], "r²SCAN+rVV10": [-0.65, 0.18, 11.8, 12.0, 12.1], "optB88-vdW": [-0.53, 0.25, 11.0, 11.3, 11.5], "RPBE": [-0.47, 0.27, 10.9, 11.2, 11.4], "bonds_at_the_saddle": "C–H 1.44 Å", "log10_prefactor": 13.5}, {"step": "CH2C(O)CHC(CH2)O* → CH2C(O)CHC(CH)O* + H*", "times": "2", "rev-vdW-DF2": [0.43, 0.96, 4.6, 6.2, 7.2], "r²SCAN+rVV10": [0.42, 0.98, 4.4, 6.0, 7.1], "optB88-vdW": [0.56, 1.09, 3.3, 5.0, 6.3], "RPBE": [0.59, 1.13, 2.9, 4.7, 6.0], "bonds_at_the_saddle": "C–H 1.65 Å", "log10_prefactor": 14.6}, {"step": "CH2C(O)CHC(CH)O* → CH2C(O)CHC(C)O* + H*", "times": "2", "rev-vdW-DF2": [-0.2, 0.45, 9.4, 10.1, 10.6], "r²SCAN+rVV10": [-0.29, 0.41, 9.9, 10.5, 10.9], "optB88-vdW": [-0.16, 0.5, 8.9, 9.7, 10.2], "RPBE": [-0.2, 0.45, 9.4, 10.1, 10.5], "bonds_at_the_saddle": "C–H 1.62 Å", "log10_prefactor": 14.0}, {"step": "CH2C(O)CHC(C)O* → CH2C(CH)O* + CCO*", "times": "2", "rev-vdW-DF2": [0.13, 0.92, 5.1, 6.7, 7.9], "r²SCAN+rVV10": [0.21, 1.06, 3.6, 5.5, 6.9], "optB88-vdW": [0.12, 0.91, 5.2, 6.8, 8.0], "RPBE": [-0.25, 0.66, 7.9, 9.1, 9.9], "bonds_at_the_saddle": "C–C 1.93 Å", "log10_prefactor": 14.9}, {"step": "CH2C(CH)O* → CH2C(C)O* + H*", "times": "2", "rev-vdW-DF2": [-0.27, 0.37, 10.2, 10.7, 11.1], "r²SCAN+rVV10": [-0.33, 0.36, 10.3, 10.8, 11.2], "optB88-vdW": [-0.23, 0.41, 9.7, 10.3, 10.8], "RPBE": [-0.22, 0.41, 9.7, 10.3, 10.8], "bonds_at_the_saddle": "C–H 1.61 Å", "log10_prefactor": 14.0}, {"step": "CH2C(C)O* → CCO* + CH2*", "times": "2", "rev-vdW-DF2": [-0.27, 0.54, 8.8, 9.7, 10.3], "r²SCAN+rVV10": [-0.24, 0.63, 7.9, 9.0, 9.7], "optB88-vdW": [-0.24, 0.61, 8.1, 9.1, 9.8], "RPBE": [-0.49, 0.41, 10.3, 10.9, 11.3], "bonds_at_the_saddle": "C–C 1.91 Å", "log10_prefactor": 14.5}, {"step": "CO* → CO(g)", "times": "2", "rev-vdW-DF2": [2.03, 2.03, -5.3, -1.7, 0.8], "r²SCAN+rVV10": [2.22, 2.22, -7.3, -3.4, -0.6], "optB88-vdW": [1.99, 1.99, -4.8, -1.3, 1.1], "RPBE": [1.65, 1.65, -1.2, 1.7, 3.7], "log10_prefactor": 16.2}, {"step": "CH2* → CH* + H*", "times": "2", "rev-vdW-DF2": [-0.59, 0.07, 12.9, 12.9, 13.0], "r²SCAN+rVV10": [-0.65, 0.06, 13.0, 13.0, 13.0], "optB88-vdW": [-0.57, 0.08, 12.7, 12.8, 12.8], "RPBE": [-0.55, 0.07, 12.8, 12.9, 12.9], "bonds_at_the_saddle": "C–H 1.50 Å", "log10_prefactor": 13.5}, {"step": "2 H* → H2*, with no saddle by assumption", "times": "6", "note": "Many starts of H2* fell apart as they relaxed on the learned potential PET-MAD, so the simulation lets it split and rejoin with no saddle, beside any path that has one. DFT didn't test that.", "reaction_energy_eV": {"rev-vdW-DF2": 0.71, "r²SCAN+rVV10": 0.77, "optB88-vdW": 0.67, "RPBE": 0.66}}, {"step": "H2* → H2(g)", "times": "6", "rev-vdW-DF2": [0.52, 0.52, 9.1, 9.9, 10.5], "r²SCAN+rVV10": [0.69, 0.69, 7.3, 8.5, 9.3], "optB88-vdW": [0.44, 0.44, 9.9, 10.6, 11.1], "RPBE": [0.28, 0.28, 11.6, 12.0, 12.3], "log10_prefactor": 14.5}, {"step": "Ru* → Ru(s)", "reaction_energy_eV": {"rev-vdW-DF2": -1.34, "r²SCAN+rVV10": -1.37, "optB88-vdW": -1.26, "RPBE": -1.24}}]}, {"dose": "O2", "sum": "4 CCO* + 8 O2(g) + 2 CH* → 10 CO2(g) + H2(g)", "steps": [{"step": "CCO* → CO* + C*", "times": "4", "rev-vdW-DF2": [-0.63, 0.38, 9.0, 9.6, 10.0], "r²SCAN+rVV10": [-0.81, 0.31, 9.7, 10.2, 10.6], "optB88-vdW": [-0.62, 0.43, 8.4, 9.2, 9.7], "RPBE": [-0.59, 0.44, 8.4, 9.1, 9.6], "bonds_at_the_saddle": "C–C 1.76 Å", "log10_prefactor": 13.0}, {"step": "O2(g) → O2*", "times": "8", "rev-vdW-DF2": [-1.0, 0.0, 5.2, 5.1, 5.1], "r²SCAN+rVV10": [-0.82, 0.0, 5.2, 5.1, 5.1], "optB88-vdW": [-1.02, 0.0, 5.2, 5.1, 5.1], "RPBE": [-0.36, 0.0, 5.2, 5.0, 4.7]}, {"step": "O2* → 2 O*, with no saddle by assumption", "times": "8", "note": "Many starts of O2* fell apart as they relaxed on the learned potential PET-MAD, so the simulation lets it split and rejoin with no saddle, beside any path that has one. DFT didn't test that.", "reaction_energy_eV": {"rev-vdW-DF2": -5.12, "r²SCAN+rVV10": -5.59, "optB88-vdW": -5.11, "RPBE": -4.73}}, {"step": "CH* → C* + H*", "times": "2", "rev-vdW-DF2": [0.05, 0.84, 5.2, 6.6, 7.6], "r²SCAN+rVV10": [-0.04, 0.82, 5.4, 6.8, 7.8], "optB88-vdW": [0.11, 0.9, 4.6, 6.1, 7.2], "RPBE": [0.12, 0.9, 4.7, 6.2, 7.2], "bonds_at_the_saddle": "C–H 1.62 Å", "log10_prefactor": 14.1}, {"step": "C* + O* → CO*", "times": "6", "rev-vdW-DF2": [0.25, 2.28, -10.4, -6.1, -3.2], "r²SCAN+rVV10": [0.44, 2.51, -12.7, -8.1, -4.8], "optB88-vdW": [0.18, 2.3, -10.6, -6.3, -3.3], "RPBE": [-0.21, 2.21, -9.6, -5.5, -2.6], "bonds_at_the_saddle": "C–O 1.77 Å", "log10_prefactor": 13.9}, {"step": "CO* + O* → CO2*", "times": "10", "rev-vdW-DF2": [1.39, 1.67, -4.9, -1.8, 0.4], "r²SCAN+rVV10": [1.45, 1.85, -6.7, -3.3, -0.9], "optB88-vdW": [1.46, 1.68, -5.0, -1.9, 0.3], "RPBE": [1.5, 1.68, -4.9, -1.8, 0.3], "bonds_at_the_saddle": "O–C 1.69 Å", "log10_prefactor": 12.9}, {"step": "CO2* → CO2(g)", "times": "10", "rev-vdW-DF2": [0.5, 0.5, 10.9, 11.8, 12.4], "r²SCAN+rVV10": [0.74, 0.74, 8.3, 9.7, 10.6], "optB88-vdW": [0.45, 0.45, 11.4, 12.2, 12.8], "RPBE": [-0.37, 0.0, 13.0, 13.1, 13.1], "log10_prefactor": 16.2}, {"step": "2 H* → H2*, with no saddle by assumption", "values": "as above"}, {"step": "H2* → H2(g)", "values": "as above"}]}]}, "competing_reactions": {"fastest_steps_of_each_reactant_and_ligand": {"Ru(acac)2(CO)2*": [{"step": "Ru(acac)2(CO)2* → Ru(CH3C(O)CHC(CH2)O)(acac)(CO)2* + H*", "values": "as above"}, {"step": "Ru(acac)2(CO)2* → Ru(acac)2(CO)* + CO*", "rev-vdW-DF2": [-1.41, 0.1, 11.3, 11.6, 11.8], "r²SCAN+rVV10": [-1.51, 0.24, 9.8, 10.4, 10.8], "optB88-vdW": [-1.33, 0.02, 12.2, 12.3, 12.4], "RPBE": [-0.73, 0.04, 12.0, 12.2, 12.3], "bonds_at_the_saddle": "Ru–C 2.38 Å", "log10_prefactor": 12.5}, {"step": "Ru(acac)2(CO)2* → Ru(acac)(CO)2* + acac*", "note": "Its top is the highest of several saddles.", "rev-vdW-DF2": [-1.73, 0.7, 5.7, 7.0, 8.0], "r²SCAN+rVV10": [-1.67, 0.76, 5.0, 6.5, 7.6], "optB88-vdW": [-1.52, 0.62, 6.5, 7.7, 8.6], "RPBE": [-0.88, 0.78, 4.8, 6.3, 7.4], "bonds_at_the_saddle": "Ru–O 2.09 Å", "log10_prefactor": 13.2}, {"step": "Ru(acac)2(CO)2* → Ru(acac)2(CO)2(g)", "rev-vdW-DF2": [2.88, 2.88, -10.0, -4.5, -0.7], "r²SCAN+rVV10": [3.7, 3.7, -18.8, -11.7, -6.8], "optB88-vdW": [2.76, 2.76, -8.8, -3.5, 0.2], "RPBE": [-0.52, 0.0, 13.0, 13.1, 13.1], "log10_prefactor": 20.8}], "O2*": [{"step": "O2* → 2 O*", "note": "Its lowest proposed path had no saddle. Any further barrier is the height of a pose on that path over the lowest one.", "rev-vdW-DF2": [-5.12, 0.0, 13.0, 13.1, 13.1], "r²SCAN+rVV10": [-5.59, 0.0, 13.0, 13.1, 13.1], "optB88-vdW": [-5.11, 0.0, 13.0, 13.1, 13.1], "RPBE": [-4.73, 0.0, 13.0, 13.1, 13.1], "log10_prefactor": 13.1}, {"step": "O2* → O2(g)", "rev-vdW-DF2": [1.0, 1.0, 5.8, 7.5, 8.7], "r²SCAN+rVV10": [0.82, 0.82, 7.7, 9.1, 10.1], "optB88-vdW": [1.02, 1.02, 5.5, 7.3, 8.5], "RPBE": [0.36, 0.36, 12.6, 13.1, 13.1], "log10_prefactor": 16.3}], "CH3OH*": [{"step": "acac* + CH3OH* → Hacac* + CH3O*", "rev-vdW-DF2": [-0.11, 0.16, 11.7, 11.7, 11.8], "r²SCAN+rVV10": [-0.1, 0.16, 11.7, 11.7, 11.8], "optB88-vdW": [-0.09, 0.13, 11.9, 11.9, 11.9], "RPBE": [0.02, 0.38, 9.3, 9.8, 10.1], "bonds_at_the_saddle": "O–H 1.18 Å, O–H 1.23 Å", "log10_prefactor": 13.1}, {"step": "CH3OH* → CH3OH(g)", "rev-vdW-DF2": [0.76, 0.76, 8.6, 9.8, 10.7], "r²SCAN+rVV10": [0.92, 0.92, 6.9, 8.5, 9.5], "optB88-vdW": [0.78, 0.78, 8.4, 9.6, 10.5], "RPBE": [0.12, 0.12, 13.0, 13.1, 13.1], "log10_prefactor": 16.5}, {"step": "CH3OH* → CH3O* + H*", "rev-vdW-DF2": [-0.69, 0.74, 7.1, 8.1, 8.8], "r²SCAN+rVV10": [-0.77, 0.8, 6.4, 7.5, 8.3], "optB88-vdW": [-0.65, 0.78, 6.6, 7.7, 8.5], "RPBE": [-0.46, 0.84, 6.0, 7.2, 8.0], "bonds_at_the_saddle": "O–H 1.43 Å", "log10_prefactor": 14.6}], "acac*": [{"step": "acac* → CH3C(O)CHC(CH2)O* + H*", "rev-vdW-DF2": [-0.54, 0.24, 12.0, 12.2, 12.4], "r²SCAN+rVV10": [-0.72, 0.12, 13.0, 13.1, 13.1], "optB88-vdW": [-0.45, 0.34, 11.0, 11.4, 11.7], "RPBE": [-0.41, 0.34, 11.0, 11.4, 11.7], "bonds_at_the_saddle": "C–H 1.43 Å", "log10_prefactor": 14.4}, {"step": "acac* + CH3OH* → Hacac* + CH3O*", "values": "as above"}, {"step": "acac* + O* → CH3C(O)CHC(CH2)O* + OH*", "rev-vdW-DF2": [0.19, 1.3, 1.2, 3.3, 4.8], "r²SCAN+rVV10": [0.09, 1.3, 1.2, 3.3, 4.8], "optB88-vdW": [0.24, 1.4, 0.1, 2.4, 4.0], "RPBE": [0.25, 1.36, 0.6, 2.8, 4.4], "bonds_at_the_saddle": "C–H 1.44 Å, H–O 1.39 Å", "log10_prefactor": 14.8}], "CO*": [{"step": "CO* → CO(g)", "values": "as above"}, {"step": "CO* → C* + O*", "rev-vdW-DF2": [-0.25, 2.03, -8.7, -5.1, -2.5], "r²SCAN+rVV10": [-0.44, 2.07, -9.1, -5.4, -2.8], "optB88-vdW": [-0.18, 2.13, -9.8, -5.9, -3.2], "RPBE": [0.21, 2.42, -12.9, -8.5, -5.4], "bonds_at_the_saddle": "C–O 1.77 Å", "log10_prefactor": 12.8}]}, "the_precursor_alone": {"about": "One dose and purge of the precursor on the clean face at 400 °C, in rev-vdW-DF2's simulation.", "gases_given_off_less_taken_up_per_nm2": {"H2(g)": 13, "CO(g)": 11, "Ru(acac)2(CO)2(g)": -1.9}, "left_on_each_nm2": {"C2*": 5.2, "C*": 0.55, "CHC*": 0.12, "CH*": 0.067}, "one_of_its_routes": "Ru(acac)2(CO)2(g) → Ru(s) + 6 CO(g) + 7 H2(g) + 3 C2*", "steps": [{"step": "Ru(acac)2(CO)2(g) → Ru(acac)2(CO)2*", "values": "as above"}, {"step": "Ru(acac)2(CO)2* → Ru(CH3C(O)CHC(CH2)O)(acac)(CO)2* + H*", "values": "as above"}, {"step": "Ru(CH3C(O)CHC(CH2)O)(acac)(CO)2* → Ru(acac)(CO)2* + CH3C(O)CHC(CH2)O*", "values": "as above"}, {"step": "Ru(acac)(CO)2* → Ru(acac)(CO)* + CO*", "values": "as above"}, {"step": "Ru(acac)(CO)* → Ru(acac)* + CO*", "values": "as above"}, {"step": "Ru(acac)* → Ru(CH3C(O)CHC(CH2)O)* + H*", "values": "as above"}, {"step": "Ru(CH3C(O)CHC(CH2)O)* → Ru* + CH3C(O)CHC(CH2)O*", "values": "as above"}, {"step": "CH3C(O)CHC(CH2)O* → CH2C(O)CHC(CH2)O* + H*", "times": "2", "values": "as above"}, {"step": "CH2C(O)CHC(CH2)O* → CH2C(O)CHC(CH)O* + H*", "times": "2", "values": "as above"}, {"step": "CH2C(O)CHC(CH)O* → CH2C(O)CHC(C)O* + H*", "times": "2", "values": "as above"}, {"step": "CH2C(O)CHC(C)O* → CH2C(CH)O* + CCO*", "times": "2", "values": "as above"}, {"step": "CH2C(CH)O* → CH2C(C)O* + H*", "times": "2", "values": "as above"}, {"step": "CH2C(C)O* → CCO* + CH2*", "times": "2", "values": "as above"}, {"step": "CCO* → CO* + C*", "times": "4", "values": "as above"}, {"step": "CO* → CO(g)", "times": "6", "values": "as above"}, {"step": "CH2* → CH* + H*", "times": "2", "values": "as above"}, {"step": "Ru* → Ru(s)", "values": "as above"}, {"step": "CH* + C* → CHC*", "times": "3", "rev-vdW-DF2": [0.3, 1.35, -1.4, 1.1, 2.9], "r²SCAN+rVV10": [0.41, 1.48, -2.8, 0.0, 1.9], "optB88-vdW": [0.32, 1.36, -1.5, 1.1, 2.8], "RPBE": [0.26, 1.31, -0.9, 1.5, 3.2], "bonds_at_the_saddle": "C–C 2.12 Å", "log10_prefactor": 13.0}, {"step": "CHC* → C2* + H*", "times": "3", "rev-vdW-DF2": [0.48, 1.31, 0.7, 2.9, 4.5], "r²SCAN+rVV10": [0.42, 1.31, 0.7, 2.9, 4.5], "optB88-vdW": [0.52, 1.35, 0.3, 2.6, 4.2], "RPBE": [0.55, 1.37, 0.0, 2.4, 4.0], "bonds_at_the_saddle": "C–H 1.60 Å", "log10_prefactor": 14.4}, {"step": "C* + H* → CH*", "rev-vdW-DF2": [-0.05, 0.79, 4.9, 6.4, 7.5], "r²SCAN+rVV10": [0.04, 0.86, 4.2, 5.8, 7.0], "optB88-vdW": [-0.11, 0.79, 5.0, 6.4, 7.5], "RPBE": [-0.12, 0.78, 5.1, 6.6, 7.6], "bonds_at_the_saddle": "C–H 1.62 Å", "log10_prefactor": 13.4}, {"step": "2 H* → H2*, with no saddle by assumption", "times": "7", "values": "as above"}, {"step": "H2* → H2(g)", "times": "7", "values": "as above"}]}, "by_thermodynamics": {"about": "Each reactant's most favourable overall reaction by itself or with the film, whatever its rate, among the calculated solids and this network's gases, by rev-vdW-DF2's free energy at 300 °C.", "Ru(acac)2(CO)2": {"reaction": "Ru(acac)2(CO)2(g) → Ru(s) + 11/2 C(s) + 3 CO2(g) + 7/2 CH4(g)", "electronic energy, and free energy at 200, 300 and 400 °C with each gas at 1 bar, in eV": {"rev-vdW-DF2": [-3.04, -6.67, -7.35, -8.02], "r²SCAN+rVV10": [-2.85, -6.47, -7.16, -7.82], "optB88-vdW": [-2.87, -6.49, -7.18, -7.85], "RPBE": [-3.36, -6.99, -7.67, -8.34]}, "agreement": "The functionals agree on the sign at 300 °C, where they differ by up to 0.51 eV, or 7% of its mean size."}, "O2": {"reaction": "Ru(s) + O2(g) → RuO2(s)", "electronic energy, and free energy at 200, 300 and 400 °C with each gas at 1 bar, in eV": {"rev-vdW-DF2": [-3.52, -2.56, -2.37, -2.18], "r²SCAN+rVV10": [-3.73, -2.77, -2.58, -2.4], "optB88-vdW": [-3.79, -2.83, -2.64, -2.45], "RPBE": [-2.5, -1.54, -1.35, -1.16]}, "agreement": "The functionals agree on the sign at 300 °C, where they differ by up to 1.29 eV, or 58% of its mean size."}, "CH3OH": {"reaction": "CH3OH(g) → 1/4 CO2(g) + 3/4 CH4(g) + 1/2 H2O(g)", "electronic energy, and free energy at 200, 300 and 400 °C with each gas at 1 bar, in eV": {"rev-vdW-DF2": [-0.68, -0.99, -1.04, -1.09], "r²SCAN+rVV10": [-0.7, -1.01, -1.06, -1.11], "optB88-vdW": [-0.68, -0.99, -1.04, -1.1], "RPBE": [-0.78, -1.09, -1.15, -1.2]}, "agreement": "The functionals agree on the sign at 300 °C, where they differ by up to 0.11 eV, or 10% of its mean size."}}, "decomposition_in_the_gas": {"method": "Single points in Gaussian bases in our DFT code, on PBE0-D3(BJ) structures, for the single steps that a search with the learned potential OrbMol-v2 found likeliest. Saddles have transition-state theory's rates, and bonds that break without one a ceiling, from rejoining at every collision. The rates are for 10 Pa of the vapour in 100 Pa of N2, and are forward ones alone, so less is lost where the products rejoin. Surfaces, chains and routes of several steps aren't counted, and can be far faster. Against 5 measured rates of silanes' and aluminium alkyls' eliminations at high pressure, the rates were off by a mean factor of 18.1 in ωB97M-V, 19.8 in PBE0-D3(BJ) and 86.0 in r²SCAN-D4. As free-energy barriers, in ωB97M-V, 8 differences between them of over 0.2 eV (0.68 on average) were 29% off, and 100% had the right sign. So ωB97M-V missed our pass mark (tenfold, with differences under 50% off and 85% right in sign). No transition metal's rate was checked, nor the slowing at low pressure. These rates aren't in the simulation.", "Ru(acac)2(CO)2": {"fastest_at_400_°C": "Ru(acac)2(CO)2 → Ru(acac)2(CO) + CO", "log10 of a ceiling on the calculated channels' forward rate per second at 200, 300 and 400 °C": {"ωB97M-V": [0.8, 3.8, 5.8], "PBE0-D3(BJ)": [-1.2, 2.2, 4.5], "r²SCAN-D4": [-3.8, 0.0, 2.6], "ωB97M(2)": [-1.1, 2.2, 4.6], "CCSD(T)": [-0.4, 2.8, 5.1]}}, "O2": {"fastest_at_400_°C": "O2 → 2 O", "log10 of a ceiling on the calculated channels' forward rate per second at 200, 300 and 400 °C": {"ωB97M-V": [-48.3, -38.7, -32.0], "PBE0-D3(BJ)": [-49.1, -39.4, -32.5], "r²SCAN-D4": [-51.4, -41.2, -34.1], "ωB97M(2)": [-47.9, -38.4, -31.7], "CCSD(T)": [-45.8, -36.6, -30.2]}}, "CH3OH": {"fastest_at_400_°C": "CH3OH → CH3 + OH", "log10 of a ceiling on the calculated channels' forward rate per second at 200, 300 and 400 °C": {"ωB97M-V": [-27.2, -20.1, -15.0], "PBE0-D3(BJ)": [-26.3, -19.3, -14.4], "r²SCAN-D4": [-24.5, -17.9, -13.2], "ωB97M(2)": [-27.5, -20.3, -15.2], "CCSD(T)": [-26.8, -19.7, -14.8]}}}}, "simulated_growth": {"about": "Simulated every 25 °C. Growth is the metal's atoms a nm² in the last cycle, and counts from 0.15. It's unlimited, as in chemical vapour deposition, if it's over 30 or if a dose of the precursor by itself still deposits over a quarter as much after 200 to 1,900 s of it, on the shared steps, which lack any traps or routes that this cycle's add. That deposit may then still be changing, by tenfold or more. What one reactant deposits otherwise is named at about that share, and etching is a net loss of the metal. Such rates assume an endless supply of gas. Self-limited growth needn't be saturated, since the cycle may clear the residues that stop a reactant by itself. A window is where growth is self-limited, the metal's share of the deposit is within 9 at.% of the film's, the precursor doesn't go on depositing with its residues, and no foreign solid is named. One is named only if it's favoured at the end of every dose (in unlimited growth, of the precursor's), among the elements and the incomplete set of compounds, nearly all binary, that were calculated. The face also has to hold over one atom a nm² of each of its foreign elements, even if only in whole ligands, so a solid may be favoured within a window too. Of several, the one that gains most for each of its atoms is named, though another may be more stable. All four functionals put every checked deposition from a halide, a carbonyl or RuO4 too far uphill, by about half of its enthalpy's mean size, so a lack of growth, or etching, may be false even where they agree.", "doubt": "The precursor's carbon has no sink in the model's main runs, so any that stays shuts the face, and limits the growth by assumption. A lack of deposition by the precursor alone, or a window's upper end, is therefore no sign that it's stable. In the other limit, if its carbon can also become graphite with no barrier, which may be too easy, the precursor alone first goes on depositing at 175 °C in rev-vdW-DF2. Only bare C atoms and chains become graphite, so any other fragments can jam the face, and delay that by over 100 K. RuO2 leaves as fast as its vapour pressure in the model allows at 500 °C in RPBE. That rate is an upper bound, and the pressure can be several powers of ten off, so any etching, onset or end of growth there is unsure. Up to 400 °C the film is etched as RuO4 in only some functionals (325 to 400 °C in RPBE), so that may be their error.", "rev-vdW-DF2": {"outcomes": {"50 °C": "self-limited growth, with solid RuO2 favoured", "75 to 125 °C": "self-limited growth", "150 °C": "no growth of Ru", "175 to 650 °C": "self-limited growth"}, "°C": [100, 150, 200, 250, 300, 350, 400], "Ru in a cycle": [0.26, 0.13, 1.3, 1.9, 1.8, 1.3, 1.5], "Ru from the precursor alone, with no sink for its carbon": [0, 0, 0, 0, 0, 0, 0], "Ru from the precursor alone, if its residues can form solids, and its carbon graphite, with no barrier": [0, 0.061, 2.5, 49, 460, 2900, 14000], "C left in broken ligands by its first dose": [12, 14, 18, 14, 12, 12, 11]}, "r²SCAN+rVV10": {"outcomes": {"50 to 75 °C": "no growth of Ru, with solid RuO2 favoured", "100 °C": "self-limited growth", "125 to 150 °C": "no growth of Ru", "175 to 650 °C": "self-limited growth"}, "°C": [100, 150, 200, 250, 300, 350, 400], "Ru in a cycle": [0.23, 0.042, 0.37, 1.8, 1.9, 1.6, 1.2], "Ru from the precursor alone, with no sink for its carbon": [0, 0, 0, 0, 0, 0, 0], "Ru from the precursor alone, if its residues can form solids, and its carbon graphite, with no barrier": [0, 0.011, 0.47, 11, 160, 1400, 8300], "C left in broken ligands by its first dose": [13, 12, 16, 16, 12, 12, 12], "at_75_°C_where_the_cycles_give_no_growth": {"left_on_each_nm2": {"O*": 16, "H*": 6.6, "RuO(acac)*": 2.0}}}, "optB88-vdW": {"outcomes": {"50 to 75 °C": "no growth of Ru, with solid RuO2 favoured", "100 to 650 °C": "self-limited growth"}, "°C": [100, 150, 200, 250, 300, 350, 400], "Ru in a cycle": [0.33, 0.62, 1.7, 1.9, 1.8, 1.3, 1.4], "Ru from the precursor alone, with no sink for its carbon": [0, 0, 0, 0, 0, 0, 0], "Ru from the precursor alone, if its residues can form solids, and its carbon graphite, with no barrier": [0, 0.21, 8.0, 130, 960, 4900, 22000], "earlier_cycles_that_did_grow_where_the_last_doesn't,_if_ten_or_more": {"75 °C": 60}, "C left in broken ligands by its first dose": [12, 15, 17, 12, 12, 11, 11], "at_75_°C_where_the_cycles_give_no_growth": {"left_on_each_nm2": {"O*": 13, "H*": 2.6, "CO*": 1.2, "Ru(CH3C(O)CHC(CH2)O)(acac)*": 1.0}}}, "RPBE": {"outcomes": {"50 to 300 °C": "no growth of Ru, with solid RuO2 favoured", "325 to 650 °C": "etching"}, "°C": [100, 150, 200, 250, 300, 350, 400], "Ru in a cycle": [0, 0, 0, 0, -0.024, -1.0, -1.1], "Ru from the precursor alone, with no sink for its carbon": [0, 0, 0, 0, 0, 0, 0], "Ru from the precursor alone, if its residues can form solids, and its carbon graphite, with no barrier": [0, 0, 0, 0, 0, 0, 0], "C left in broken ligands by its first dose": [0, 0, 0, 0, 0, 0, 0], "at_300_°C_where_the_cycles_give_no_growth": {"left_on_each_nm2": {"O*": 14}}}, "rev-vdW-DF2, if every adsorbate crowds every other": {"50 to 175 °C": "no growth of Ru, with solid RuO2 favoured", "200 to 275 °C": "no growth of Ru, with solid C favoured", "300 to 325 °C": "no growth of Ru, with solid RuO2 favoured", "350 to 375 °C": "self-limited growth", "400 °C": "self-limited growth, with solid C favoured", "425 °C": "self-limited growth", "450 to 500 °C": "no growth of Ru, with solid RuO2 favoured", "525 to 650 °C": "etching"}}, "one_simulated_cycle": {"about": "Cycle 3 of rev-vdW-DF2's simulation at 250 °C, on each nm². Only the largest amounts are given.", "doses": [{"dose": "Ru(acac)2(CO)2", "gases_given_off_less_taken_up": {"CO(g)": 15, "H2(g)": 11, "Ru(acac)2(CO)2(g)": -1.9}, "left_after_its_purge": {"O*": 3.9, "CCO*": 2.5, "CHC*": 2.3, "CH*": 2.0, "C2*": 1.0, "C*": 0.27}}, {"dose": "O2", "gases_given_off_less_taken_up": {"O2(g)": -19, "CO2(g)": 14, "H2(g)": 2.1, "H2O(g)": 0.035}, "left_after_its_purge": {"O*": 16}}, {"dose": "CH3OH", "gases_given_off_less_taken_up": {"H2(g)": 93, "CH3OH(g)": -47, "CO(g)": 29, "CO2(g)": 12, "H2O(g)": 0.019}, "left_after_its_purge": {"CO*": 5.9, "O*": 3.9, "C*": 0.1}}]}, "simulated_window_up_to_400_°C": {"rev-vdW-DF2": "75 to 125 and 175 to 400 °C", "r²SCAN+rVV10": "100 and 175 to 400 °C", "optB88-vdW": "100 to 400 °C", "RPBE": "none", "agreement": "The functionals disagree on whether there is one.", "rev-vdW-DF2, if every adsorbate crowds every other": "350 to 375 °C", "what the precursor's own deposition leaves of each window if its carbon can also become graphite with no barrier": {"rev-vdW-DF2": "75 to 125 °C", "r²SCAN+rVV10": "100 and 175 °C", "optB88-vdW": "100 to 125 °C"}, "caveat": "Within rev-vdW-DF2's window, a long dose of the precursor by itself favours solid C. It might go on decomposing on that solid, which the model can't show, so a real window may end far lower.", "solids_within_a_cycle": "At 250 °C rev-vdW-DF2 favours solid C after Ru(acac)2(CO)2, by 0.87 eV an atom; and RuO2 after O2, by 0.72 eV an atom; and C after CH3OH, by 0.32 eV an atom. The model keeps such atoms on top, for another dose to remove, so a real film may be less pure, or that solid.", "self-limited growth, without the window's other conditions": {"rev-vdW-DF2": "50 to 125 and 175 to 400 °C", "r²SCAN+rVV10": "100 and 175 to 400 °C", "optB88-vdW": "100 to 400 °C", "RPBE": "none"}}}